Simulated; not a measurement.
{"material": "Fm-3m ScS(100) on Pnma Ni₂Si(001)", "family": "joints between two conductors", "design": {"substrate": "Ni2Si", "film": "ScS", "fit": 1}, "method": "One abrupt interface between two stoichiometric slabs in vacuum, at 0 K, with the film strained to the substrate. Indices are on the axes of each space group's standard setting. Each crystal was relaxed beforehand in r²SCAN+rVV10 in VASP. The learned potential PET-MAD ranked its faces and endings, and with D3 chose the arrangement, and but for magnetic metals and some other magnets set the film's thinning and inner displacements and each slab's far face, which DFT holds as they are. r²SCAN+rVV10 in our DFT code (PAW, 480 eV, dipole correction) relaxed up to 6 Å on each side of the interface, and the same atoms of each slab alone, for up to three pairs of endings. The values are those of the pair with the highest work of separation less the cost of its two cuts, which is the potential's less what the bare slabs gain in DFT.", "check_against_measurements": {"summary": "The works were compared with published values for 30 pairs. The 6 pairs of solid elements, whose values rest on estimated surface energies, were 0.27 J/m² off (root mean square), but the 24 of a metal on a carbide, nitride or boride, mostly measured as liquid drops and then raised by 28% (the median by which the solid metals' calculated surface energies exceed their liquids' measured surface tensions), were 1.3 J/m² too high on average, and their differences hardly beat predicting none (1.15 against 1.26 J/m²). The work functions of 41 faces, nearly all of elements, were 0.31 eV off, and 0.11 eV too low on average. Works between other compounds, and the distance, are unchecked. About a fifth of the library was added after this comparison: most of its magnets, ordered alloys and semimetals, every crystal of over 24 atoms, and those with Pr, Nd or a noble gas.", "properties": {"work of separation": {"bar": "missed, with an error in a change of 1.18 J/m², against a bar of 0.45 and 1.44 for predicting no change", "least_change_taken_as_resolved": "1.45 J/m²"}, "contact potential": {"bar": "missed, with an error in a change of 0.41 eV, against a bar of 0.30 and 0.82 for predicting no change", "least_change_taken_as_resolved": "0.45 eV"}}}, "warnings": ["Nothing tests how far the two crystals would react in time, or whether this interface could be grown. Other faces, endings or oxygen contents can give very different values."], "substrate": {"formula": "Ni2Si", "space_group": "Pnma", "lattice_lengths_A": [4.913, 3.698, 6.996], "face": "(001)", "cells_in_the_ending": 1, "outer_planes_before_relaxing": "Ni, Si at 0.6 Å, Ni at 1.0 Å, Ni at 1.9 Å", "on_the_relaxed_bare_face": "each element's outermost atom lies at a depth of 0.0 Å for Ni and 0.4 Å for Si", "bare_work_function_eV": 4.74}, "film": {"formula": "ScS", "space_group": "Fm-3m", "lattice_lengths_A": [5.205, 5.205, 5.205], "face": "(100)", "cells_in_the_ending": 1, "outer_planes_before_relaxing": "ScS, ScS at 2.6 Å", "on_the_relaxed_bare_face": "each element's outermost atom lies at a depth of 0.0 Å for S and 0.3 Å for Sc", "note": "The lattice lengths are the unstrained crystal's, and the bare levels the strained film's.", "bare_work_function_eV": 2.74}, "fit": "4 cells of ScS(100) on 3 of Ni₂Si(001), with [011] along [010], in 54.5 Å² and 112 atoms; the film is strained by +0.5% and +0.1% in the plane and +0.1% along its normal", "values": {"work_of_separation_J_per_m2": 2.19, "shortest_distance_across_A": 2.17, "contact_potential_eV": -2.0}, "standard_errors": {"work_of_separation_J_per_m2": 0.01, "contact_potential_eV": 0.09, "shortest_distance_across_A": 0.02}, "definitions": {"work_of_separation_J_per_m2": "The energy to part the interface into two relaxed slabs, with the film still strained.", "shortest_distance_across_A": "The shortest distance between an atom of the substrate and one of the film.", "contact_potential_eV": "The film's work function less the substrate's, on the bare faces that join.", "standard_errors": "Rough allowances for tied endings, a field in a slab, charge in r²SCAN's bands or a semimetal's gap on the k-mesh. They aren't statistical, and leave out the method's own error."}, "search": ["the learned potential PET-MAD, with D3's dispersion, relaxed 30 placings of 3 pairs of endings, and has a work of separation of 2.45 J/m² for this one", "Ni₂Si ends, before relaxing and in one cell of its face, in Ni, Si at 0.6 Å, Ni at 1.0 Å, Ni at 1.9 Å", "ScS ends, before relaxing and in one cell of its face, in ScS, ScS at 2.6 Å"], "other_endings": ["in the same DFT with Ni₂Si ending in Ni, Si at 0.4 Å, Ni at 1.0 Å, Ni at 1.6 Å, which ranks 0.02 J/m² behind: contact potential −1.82 eV and work of separation 2.16 J/m², with a bare work function of 4.57 eV for Ni₂Si and S–Ni nearest across (its joined cell's furthest atom, of Sc, moved 0.73 Å)", "in the same DFT with Ni₂Si ending in Si, Ni at 0.4 Å, Ni at 1.2 Å, Si at 1.6 Å, which ranks 0.48 J/m² behind: contact potential −2.27 eV and work of separation 1.74 J/m², with a bare work function of 5.01 eV for Ni₂Si and S–Ni nearest across (its joined cell's furthest atom, of Sc, moved 0.94 Å)", "another pair of endings ties with the first, in this ranking or in the potential's alone, so its values could have come first"], "bonding": "shortest distance across 2.17 Å (S–Ni, the film's atom first); contacts within 1.17 times their covalent radii and 0.7 Å of both atoms' shortest: S–Ni 5.5 per nm² at 2.17–2.30 Å, Sc–Ni 12.8 per nm² at 2.58–3.37 Å, Sc–Si 7.3 per nm² at 2.72–3.28 Å", "structure": {"cell_A": [[3.698, 0.0, 0.0], [0.0, 14.739, 0.0], [0.0, 0.0, 40.32]], "symbols": "Ni Si Ni Ni Si Ni Ni Si Ni Ni Si Ni Ni Si Ni Ni Si Ni Ni Si Ni Ni Si Ni Ni Si Ni Ni Si Ni Ni Si Ni Ni Si Ni Ni Si Ni Ni Si Ni Ni Si Ni Ni Si Ni Ni Si Ni Ni Si Ni Ni Si Ni Ni Si Ni Ni Si Ni Ni Si Ni Ni Si Ni Ni Si Ni Sc S Sc S Sc S Sc S Sc S Sc S Sc S Sc S Sc S Sc S Sc S Sc S Sc S Sc S Sc S Sc S Sc S Sc S Sc S Sc S", "substrate_atoms": 72, "positions_from_the_learned_potential_A": [[0.92, 4.71, 7.29], [2.77, 0.96, 7.77], [2.77, 3.28, 8.15], [0.92, 1.69, 8.95], [0.92, 3.92, 9.37], [2.77, 0.26, 10.06], [2.77, 2.71, 10.61], [0.92, 1.48, 11.25], [0.92, 4.1, 11.64], [2.77, 0.84, 12.48], [2.77, 3.48, 12.86], [0.92, 2.25, 13.5], [0.92, 4.7, 14.11], [2.77, 1.03, 14.76], [2.77, 3.31, 15.11], [0.92, 1.63, 15.97], [0.93, 3.94, 16.32], [2.77, 0.22, 17.0], [2.77, 2.68, 17.48], [0.93, 1.53, 18.28], [0.93, 4.09, 18.62], [2.78, 0.81, 19.46], [2.78, 3.31, 19.68], [0.92, 2.25, 20.5], [0.92, 9.62, 7.29], [2.77, 5.88, 7.77], [2.77, 8.19, 8.15], [0.92, 6.6, 8.95], [0.92, 8.83, 9.37], [2.77, 5.17, 10.06], [2.77, 7.62, 10.61], [0.92, 6.39, 11.25], [0.92, 9.02, 11.64], [2.77, 5.75, 12.48], [2.77, 8.4, 12.86], [0.92, 7.16, 13.5], [0.92, 9.62, 14.11], [2.77, 5.94, 14.76], [2.77, 8.22, 15.14], [0.92, 6.56, 15.99], [0.93, 8.85, 16.38], [2.77, 5.14, 17.0], [2.78, 7.6, 17.58], [0.93, 6.37, 18.28], [0.93, 9.02, 18.72], [2.78, 5.66, 19.47], [2.78, 8.28, 19.84], [0.93, 7.02, 20.51], [0.92, 14.53, 7.29], [2.77, 10.79, 7.77], [2.77, 13.1, 8.15], [0.92, 11.51, 8.95], [0.92, 13.74, 9.37], [2.77, 10.08, 10.06], [2.77, 12.53, 10.61], [0.92, 11.3, 11.25], [0.92, 13.93, 11.64], [2.77, 10.67, 12.48], [2.77, 13.31, 12.86], [0.92, 12.07, 13.5], [0.92, 14.53, 14.11], [2.77, 10.85, 14.76], [2.77, 13.12, 15.11], [0.92, 11.44, 15.99], [0.93, 13.75, 16.32], [2.78, 10.05, 17.07], [2.77, 12.5, 17.5], [0.93, 11.31, 18.32], [0.92, 13.98, 18.6], [2.78, 10.67, 19.55], [2.77, 13.2, 19.68], [0.92, 12.18, 20.48], [2.8, 0.24, 32.73], [0.95, 13.13, 33.03], [0.95, 13.13, 30.35], [2.8, 0.24, 30.27], [2.8, 0.24, 27.73], [0.95, 13.14, 27.73], [0.95, 13.14, 25.16], [2.8, 0.24, 25.08], [2.8, 0.23, 21.98], [0.95, 13.15, 22.56], [2.8, 11.29, 32.73], [0.95, 9.45, 33.03], [0.95, 9.45, 30.35], [2.8, 11.29, 30.27], [2.8, 11.3, 27.73], [0.95, 9.45, 27.73], [0.95, 9.45, 25.19], [2.79, 11.31, 25.08], [2.79, 11.2, 22.2], [0.94, 9.44, 22.69], [2.8, 7.61, 32.73], [0.95, 5.76, 33.03], [0.95, 5.77, 30.35], [2.8, 7.61, 30.27], [2.8, 7.61, 27.73], [0.95, 5.77, 27.73], [0.95, 5.76, 25.11], [2.79, 7.6, 25.12], [2.79, 7.59, 22.49], [0.94, 5.75, 22.44], [2.8, 3.92, 32.73], [0.95, 2.08, 33.03], [0.95, 2.08, 30.35], [2.8, 3.92, 30.27], [2.8, 3.93, 27.73], [0.95, 2.08, 27.73], [0.95, 2.09, 25.19], [2.79, 3.93, 25.06], [2.79, 3.9, 22.31], [0.95, 2.01, 22.66]], "relaxed_positions_A": [[0.92, 4.71, 7.29], [2.77, 0.96, 7.77], [2.77, 3.28, 8.15], [0.92, 1.69, 8.95], [0.92, 3.92, 9.37], [2.77, 0.26, 10.06], [2.77, 2.71, 10.61], [0.92, 1.48, 11.25], [0.92, 4.1, 11.64], [2.77, 0.84, 12.48], [2.77, 3.48, 12.86], [0.92, 2.25, 13.5], [0.92, 4.7, 14.11], [2.77, 1.03, 14.76], [2.77, 3.3, 15.1], [0.93, 1.59, 15.98], [0.93, 3.87, 16.33], [2.78, 0.18, 16.98], [2.78, 2.64, 17.49], [0.93, 1.48, 18.28], [0.93, 4.02, 18.64], [2.78, 0.78, 19.46], [2.78, 3.28, 19.71], [0.93, 2.2, 20.52], [0.92, 9.62, 7.29], [2.77, 5.88, 7.77], [2.77, 8.19, 8.15], [0.92, 6.6, 8.95], [0.92, 8.83, 9.37], [2.77, 5.17, 10.06], [2.77, 7.62, 10.61], [0.92, 6.39, 11.25], [0.92, 9.02, 11.64], [2.77, 5.75, 12.48], [2.77, 8.4, 12.86], [0.92, 7.16, 13.5], [0.92, 9.62, 14.11], [2.77, 5.94, 14.76], [2.77, 8.22, 15.15], [0.93, 6.53, 15.98], [0.93, 8.79, 16.41], [2.77, 5.1, 16.97], [2.78, 7.55, 17.62], [0.93, 6.29, 18.27], [0.93, 8.97, 18.73], [2.78, 5.6, 19.46], [2.78, 8.28, 19.89], [0.93, 6.97, 20.49], [0.92, 14.53, 7.29], [2.77, 10.79, 7.77], [2.77, 13.1, 8.15], [0.92, 11.51, 8.95], [0.92, 13.74, 9.37], [2.77, 10.08, 10.06], [2.77, 12.53, 10.61], [0.92, 11.3, 11.25], [0.92, 13.93, 11.64], [2.77, 10.67, 12.48], [2.77, 13.31, 12.86], [0.92, 12.07, 13.5], [0.92, 14.53, 14.11], [2.77, 10.85, 14.76], [2.77, 13.11, 15.11], [0.93, 11.39, 16.01], [0.93, 13.68, 16.34], [2.77, 10.01, 17.06], [2.78, 12.46, 17.52], [0.93, 11.25, 18.34], [0.93, 13.95, 18.61], [2.78, 10.66, 19.57], [2.78, 13.17, 19.67], [0.93, 12.17, 20.51], [2.79, 0.21, 32.75], [0.94, 13.11, 33.05], [0.94, 13.11, 30.37], [2.79, 0.21, 30.29], [2.79, 0.21, 27.75], [0.94, 13.11, 27.75], [0.94, 13.11, 25.19], [2.79, 0.21, 25.12], [2.79, 0.18, 21.96], [0.94, 13.11, 22.6], [2.79, 11.26, 32.75], [0.94, 9.42, 33.05], [0.94, 9.42, 30.37], [2.79, 11.26, 30.29], [2.79, 11.27, 27.75], [0.94, 9.43, 27.75], [0.94, 9.42, 25.19], [2.79, 11.28, 25.11], [2.78, 11.18, 22.27], [0.94, 9.43, 22.71], [2.79, 7.58, 32.75], [0.94, 5.74, 33.05], [0.94, 5.74, 30.37], [2.79, 7.58, 30.29], [2.79, 7.58, 27.75], [0.94, 5.74, 27.75], [0.94, 5.75, 25.11], [2.79, 7.57, 25.15], [2.78, 7.61, 22.54], [0.94, 5.74, 22.43], [2.79, 3.89, 32.75], [0.94, 2.05, 33.05], [0.94, 2.05, 30.37], [2.79, 3.89, 30.29], [2.79, 3.9, 27.75], [0.94, 2.06, 27.75], [0.94, 2.07, 25.19], [2.79, 3.91, 25.08], [2.79, 3.88, 22.37], [0.94, 1.96, 22.67]], "largest_force_eV_per_A": 0.022}, "run_times": ["structure search with the learned potential PET-MAD and D3 (112 atoms): 211 s on 16 vCPUs (AMD EPYC).", "r²SCAN+rVV10 relaxation of a slab in our DFT code, 7 runs (40 to 112 atoms): 33 to 550 s each on 16 vCPUs (AMD EPYC, Intel Xeon).", "r²SCAN+rVV10 single point of a slab in our DFT code, 7 runs (40 to 112 atoms): 14 to 501 s each on 16 vCPUs (AMD EPYC, Intel Xeon)."]}